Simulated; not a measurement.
{"formula": "In2BiSb", "space_group": "I-42d", "property": "shifts of the vibrations at Γ with pressure", "method": {"name": "harmonic modes at Γ, from force constants by displacements in r²SCAN+rVV10, in cells with 2% less and more volume, with the shape and atoms relaxed", "program": "The DFT code, with our own scripts for the modes and their slopes", "known_error": "In our only test on a metal, Sb, the slope was nearly twice the measured one, while in 14 insulators without moments, half of 62 measured slopes, all under 10 cm⁻¹ per GPa, were met within 0.4."}, "notes": ["A Grüneisen parameter is −d ln ν/d ln V, and a slope is that times the frequency over the bulk modulus, both at zero pressure and 0 K.", "Under 50 cm⁻¹ neither a Grüneisen parameter nor a slope counts as a value, since a small error in the forces can change them much.", "In our tests, two codes' Grüneisen parameters differed by up to 0.15 for lines above 170 cm⁻¹, and mostly by up to 0.4 for those from 90 to 150, and none under 90 was compared. For a line near 90 cm⁻¹ that pressure softens fast, they were −5.9 and −4.4.", "In our tests on 20 non-magnetic metals in r²SCAN, 1.5 times the k-points along each axis changed the highest line's Grüneisen parameter by 3% or less in 18, and by 10 and 14% in the other two.", "The k-points can move a metal's low modes far: in our tests a denser mesh raised one by half in one metal, and made a large imaginary one real in another.", "The vibrations are calculated without spin–orbit coupling, which can shift them with such heavy atoms."], "caution": "Some of these results are doubtful; see the notes after them.", "values": {"highest_mode_slope_cm-1_per_GPa": 6.5, "highest_mode_gruneisen_parameter": 1.57, "least_gruneisen_parameter_of_modes_from_50_cm-1": 1.2, "modes": [{"frequency_cm-1": 27, "symmetry": "E", "allowed_in": "Raman and infrared", "gruneisen_parameter": null, "slope_cm-1_per_GPa": null, "kinetic_energy_and_motion": "In 46%, Bi 43%"}, {"frequency_cm-1": 44, "symmetry": "E", "allowed_in": "Raman and infrared", "gruneisen_parameter": null, "slope_cm-1_per_GPa": null, "kinetic_energy_and_motion": "In 57%, Sb 30%"}, {"frequency_cm-1": 48, "symmetry": "B1", "allowed_in": "Raman", "gruneisen_parameter": null, "slope_cm-1_per_GPa": null, "kinetic_energy_and_motion": "In 44%, Bi 41%"}, {"frequency_cm-1": 49, "symmetry": "B2", "allowed_in": "Raman and infrared", "gruneisen_parameter": null, "slope_cm-1_per_GPa": null, "kinetic_energy_and_motion": "In 48%, Sb 27%, Bi 25%"}, {"frequency_cm-1": 110, "symmetry": "E", "allowed_in": "Raman and infrared", "gruneisen_parameter": 1.4, "slope_cm-1_per_GPa": 3.7, "kinetic_energy_and_motion": "Bi 53%, Sb 40%"}, {"frequency_cm-1": 120, "symmetry": "B1", "allowed_in": "Raman", "gruneisen_parameter": 1.3, "slope_cm-1_per_GPa": 3.8, "kinetic_energy_and_motion": "Bi 53%, Sb 33%; stretches In–Bi"}, {"frequency_cm-1": 130, "symmetry": "A2", "allowed_in": "neither Raman nor infrared", "gruneisen_parameter": 1.3, "slope_cm-1_per_GPa": 3.9, "kinetic_energy_and_motion": "In 100%; stretches In–Bi"}, {"frequency_cm-1": 130, "symmetry": "A1", "allowed_in": "Raman", "gruneisen_parameter": 1.3, "slope_cm-1_per_GPa": 4.0, "kinetic_energy_and_motion": "In 100%"}, {"frequency_cm-1": 147, "symmetry": "A2", "allowed_in": "neither Raman nor infrared", "gruneisen_parameter": 1.2, "slope_cm-1_per_GPa": 4.1, "kinetic_energy_and_motion": "In 100%"}, {"frequency_cm-1": 147, "symmetry": "E", "allowed_in": "Raman and infrared", "gruneisen_parameter": 1.6, "slope_cm-1_per_GPa": 5.8, "kinetic_energy_and_motion": "In 56%, Bi 43%; stretches In–Bi"}, {"frequency_cm-1": 147, "symmetry": "B2", "allowed_in": "Raman and infrared", "gruneisen_parameter": 1.6, "slope_cm-1_per_GPa": 5.5, "kinetic_energy_and_motion": "In 62%, Bi 37%; stretches In–Bi"}, {"frequency_cm-1": 162, "symmetry": "B1", "allowed_in": "Raman", "gruneisen_parameter": 1.7, "slope_cm-1_per_GPa": 6.7, "kinetic_energy_and_motion": "Sb 53%, In 42%; stretches In–Sb"}, {"frequency_cm-1": 162, "symmetry": "E", "allowed_in": "Raman and infrared", "gruneisen_parameter": 1.5, "slope_cm-1_per_GPa": 6.0, "kinetic_energy_and_motion": "In 49%, Sb 41%; stretches In–Sb"}, {"frequency_cm-1": 173, "symmetry": "B2", "allowed_in": "Raman and infrared", "gruneisen_parameter": 1.55, "slope_cm-1_per_GPa": 6.4, "kinetic_energy_and_motion": "Sb 51%, In 49%; stretches In–Sb"}, {"frequency_cm-1": 174, "symmetry": "E", "allowed_in": "Raman and infrared", "gruneisen_parameter": 1.57, "slope_cm-1_per_GPa": 6.5, "kinetic_energy_and_motion": "Sb 55%, In 44%; stretches In–Sb"}], "bulk_modulus_GPa": 42, "percent_change_of_axes_for_1_percent_of_volume": {"a": 0.34, "c": 0.33}}, "structure": {"cell": {"a": 6.619, "c": 13.223}, "sites": [["In", "8d", 0.2589, 0.25, 0.125], ["Bi", "4a", 0, 0, 0], ["Sb", "4b", 0, 0, 0.5]], "relaxed_in": "r²SCAN+rVV10", "starting_structure": "a calculated one from the Alexandria database"}, "ground_state": {"method": "r²SCAN+rVV10", "program": "dft", "energy_above_hull_meV_per_atom": 2, "magnetic_order": "none"}, "notes_on_the_results": {"notes": ["If it's really a metal, free electrons largely hide the infrared lines.", "A separate calculation of its harmonic spectrum, by frozen waves, found no imaginary mode at its own wavevectors.", "The remaining notes are on the crystal's structure and ground state.", "The ground state's bands, in r²SCAN+rVV10, touch or overlap only slightly, and that functional can close a real gap."]}, "run_times": {"this_property": ["r²SCAN+rVV10 relaxation in a fixed cell, 3 runs (8 atoms, 392 k-points, 1 step): 18 to 32 s each on 4 vCPUs, summing to 73 s.", "r²SCAN+rVV10 relaxation in a fixed cell, 2 runs (8 atoms, 392 k-points, 1 step): 14 to 15 s each on 16 vCPUs (Intel Xeon).", "r²SCAN+rVV10 finite-difference Γ-point phonons with their ground state, 3 runs (8 atoms, 392 k-points): 5.7 to 8.1 min each on 16 vCPUs (Intel Xeon), summing to 22 min.", "Together these used 6.0 vCPU-hours."]}}